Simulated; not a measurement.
{"film": "amorphous In–Ga–Zn oxide (In:Ga:Zn = 1:1:2)", "defect": "none", "method": "Plane-wave PAW DFT in VASP 6.6.1, with the potentials In_d, Ga_d_GW, Zn, O and H, at 450 eV, in a periodic amorphous cell of about 72 metal atoms, made self-consistent at the one k-point (¼, ¼, ¼). Each run begins with a rough one in PBEsol, which in a charged cell gives a BRMIX warning, as it starts from neutral atoms. Every run is a single point at a structure that r²SCAN relaxed in our DFT code, in a cell that a learned potential had quenched. r²SCAN and LAK are meta-GGAs, and HSE06 is a screened hybrid. A quadrupole coupling, as NMR sees it, is C_Q = eQV_zz/h, where V_zz is the largest principal value in size of the electric field gradient at the nucleus, with the atoms at rest and no spin. η is that tensor's asymmetry, from 0 to 1, and near 1 the sign of C_Q means little. Q is 2.85783 for ²H, −25.58 for ¹⁷O, 772 for ¹¹⁵In, 107 for ⁷¹Ga and 122 for ⁶⁷Zn, in mb (Pyykkö, Mol. Phys. 116, 1328, 2018), the last good to 8%. The cores are frozen, so their polarisation is left out. Semicore r²SCAN frees the s and p shells under the metals' d shells, with their _sv_GW potentials at 520 eV. In, Ga and Zn count as bonded to O within 2.65, 2.35 and 2.5 Å, and to H within 2.45, 2.2 and 2.25, and H to O within 1.3.", "film's_making": "The film is modelled by 8 cubic, periodic and stoichiometric cells of 162 atoms, with no surface and no hydrogen of their own. A learned potential cooled each from a melt, at 30 K/ps from 1,900 to 700 K, at no pressure. Most compositions were cooled more slowly, but those like this one then tend to crystallise. r²SCAN relaxed the cells to zero pressure, though a cube keeps a shear stress of about 1 GPa, and aged them: it put a vacancy (neutral, and +2) or a proton at each O, or a hydride beside each metal atom, relaxed, undid that and relaxed again, and kept any form that was over 0.04 eV lower with no O–O or metal–metal bond. A wider search can still find lower ones. A sputtered or ALD film isn't made so, and its structure may differ.", "known_errors": "Against PySCF's r²SCAN with all electrons in 11 small molecules, the gradients at In, Ga and Zn were on average 10 to 12% too small with the usual potentials, and 2 to 4% with semicore ones, which free the next s and p shells. With either they were about 4% too small at O, and 3% too large at H. In four cells of amorphous InGaZnO₄, semicore potentials raised In's by 10%, Ga's by 9% and Zn's by 4%. No value here is corrected for that. In five defects' cells with the usual potentials, a cutoff of 600 eV or four k-points moved an element's in r²SCAN by under 1% on average. No larger cell was tried, and no second code has repeated a film.", "lab_check": "Against seven measured couplings of Zn, Ga and O in crystalline oxides and hydroxides, r²SCAN's median miss was 20%, which misses our bar of 15%, LAK's 20% and HSE06's 18%. r²SCAN's were 20 to 26% too small at three Ga, 43% at the one Zn, and up to 17% too large at three O. With semicore potentials, which we tried afterwards, its median miss was 18%. We found none at In or H, or in a film.", "series": "Quadrupole couplings: perfect cells of amorphous In–Ga–Zn oxide (In:Ga:Zn = 1:1:2)", "cell": {"name": "cell 6", "atoms": "In18 Ga18 Zn36 O90", "side_Å": 12.8, "film's_density_g/cm³": 5.67}, "¹¹⁵In": {"columns": "the atom (and its neighbours), its shortest and longest bonds in Å, C_Q in MHz in r²SCAN, LAK, HSE06 and semicore r²SCAN, and η in r²SCAN", "rows": ["0 (5 O) 2.05 2.32 316 312 331 357 0.30", "1 (6 O) 2.10 2.31 317 314 332 344 0.10", "2 (6 O) 2.12 2.30 -128 -128 -135 -144 0.75", "3 (6 O) 2.13 2.28 -215 -213 -227 -232 0.55", "4 (6 O) 2.10 2.28 -118 -116 -123 -132 0.13", "5 (5 O) 2.07 2.25 212 210 223 240 0.97", "6 (5 O) 2.07 2.26 221 219 234 252 0.31", "7 (5 O) 2.05 2.26 -187 -184 -202 -202 0.62", "8 (6 O) 2.12 2.35 -222 -219 -235 -241 0.58", "9 (6 O) 2.07 2.22 69 69 74 67 0.41", "10 (5 O) 2.03 2.45 -250 -246 -263 -269 0.59", "11 (6 O) 2.10 2.28 94 93 100 98 0.60", "12 (5 O) 2.06 2.30 -138 -138 -147 -150 0.12", "13 (5 O) 2.04 2.23 -228 -227 -240 -241 0.82", "14 (6 O) 2.15 2.54 192 190 202 225 0.34", "15 (6 O) 2.07 2.38 -267 -264 -281 -284 0.88", "16 (6 O) 2.11 2.48 200 200 207 207 0.45", "17 (5 O) 2.09 2.21 215 212 228 239 0.65"], "mean_size_of_C_Q_MHz": {"all": {"r²SCAN": 199, "LAK": 198, "HSE06": 210, "semicore r²SCAN": 218}, "the 8 with 5 O": {"r²SCAN": 221, "LAK": 219, "HSE06": 234, "semicore r²SCAN": 244}, "the 10 with 6 O": {"r²SCAN": 182, "LAK": 181, "HSE06": 192, "semicore r²SCAN": 197}}}, "⁷¹Ga": {"columns": "the atom (and its neighbours), its shortest and longest bonds in Å, C_Q in MHz in r²SCAN, LAK, HSE06 and semicore r²SCAN, and η in r²SCAN", "rows": ["18 (4 O) 1.83 1.88 -11.0 -10.9 -11.3 -12.2 0.82", "19 (4 O) 1.84 1.88 -10.6 10.7 -11.1 12.2 1.00", "20 (6 O) 1.89 2.12 11.5 11.6 11.9 12.9 0.56", "21 (4 O) 1.79 1.87 -17.0 -16.9 -17.7 -17.7 0.55", "22 (4 O) 1.81 1.94 20.6 20.7 21.8 22.4 0.93", "23 (4 O) 1.82 1.90 -23.2 -23.1 -24.2 -25.6 0.55", "24 (4 O) 1.81 1.90 -13.0 -12.8 -13.4 -13.9 0.54", "25 (4 O) 1.75 1.94 -33.4 -33.4 -35.2 -36.3 0.57", "26 (4 O) 1.82 1.87 14.5 14.4 15.1 15.6 0.90", "27 (5 O) 1.93 1.99 11.2 11.3 11.6 12.8 0.88", "28 (4 O) 1.83 1.86 -13.9 -13.9 -14.6 -15.9 0.21", "29 (4 O) 1.78 1.95 24.5 24.6 25.4 26.3 0.76", "30 (4 O) 1.85 1.90 31.6 31.8 32.4 34.8 0.29", "31 (4 O) 1.79 1.94 14.0 14.1 -14.6 -15.4 0.99", "32 (4 O) 1.82 1.88 -13.1 -13.1 -13.7 -14.8 0.42", "33 (4 O) 1.83 1.87 -15.1 -15.0 -15.6 -16.9 0.71", "34 (4 O) 1.82 1.87 -6.1 -6.1 -6.5 -6.5 0.33", "35 (4 O) 1.84 1.91 6.2 6.2 6.4 7.1 0.70"], "mean_size_of_C_Q_MHz": {"all": {"r²SCAN": 16.1, "LAK": 16.1, "HSE06": 16.8, "semicore r²SCAN": 17.7}, "the 16 with 4 O": {"r²SCAN": 16.7, "LAK": 16.7, "HSE06": 17.4, "semicore r²SCAN": 18.3}}}, "⁶⁷Zn": {"columns": "the atom (and its neighbours), its shortest and longest bonds in Å, C_Q in MHz in r²SCAN, LAK, HSE06 and semicore r²SCAN, and η in r²SCAN", "rows": ["36 (4 O) 1.88 1.99 -19.4 -19.7 -20.4 20.3 0.94", "37 (4 O) 1.92 2.15 -22.8 -23.1 -23.9 -24.3 0.43", "38 (4 O) 1.83 2.30 42.0 42.8 42.8 43.0 0.51", "39 (4 O) 1.89 2.00 -11.9 -12.2 -12.3 11.4 0.95", "40 (4 O) 1.89 2.01 -20.7 -20.9 -21.7 -21.4 0.06", "41 (4 O) 1.91 2.11 23.7 24.4 24.4 23.8 0.18", "42 (4 O) 1.84 2.05 26.3 26.8 26.8 27.6 0.81", "43 (5 O) 1.93 2.15 -10.2 -10.4 -10.7 -10.6 0.54", "44 (4 O) 1.90 2.07 19.5 19.9 20.1 19.4 0.24", "45 (5 O) 1.99 2.24 -18.8 -19.2 -19.2 -18.9 0.38", "46 (4 O) 1.93 2.09 31.5 32.0 31.9 33.1 0.43", "47 (4 O) 1.88 2.03 -26.3 -26.6 -27.6 -26.4 0.53", "48 (4 O) 1.95 2.00 -5.8 -6.0 -6.1 -6.8 0.73", "49 (4 O) 1.95 2.08 17.2 17.7 17.9 18.2 0.88", "50 (5 O) 1.98 2.12 24.2 24.8 24.4 24.4 0.54", "51 (4 O) 1.89 2.04 21.9 22.3 22.6 22.2 0.81", "52 (4 O) 1.94 2.10 17.4 17.8 -17.9 -18.1 1.00", "53 (4 O) 1.86 2.06 -26.5 -26.9 -28.0 -27.3 0.13", "54 (4 O) 1.95 2.10 23.9 24.4 24.5 24.7 0.69", "55 (4 O) 1.87 2.12 25.9 26.4 26.4 26.9 0.69", "56 (4 O) 1.89 2.10 26.0 26.4 26.4 27.0 0.60", "57 (4 O) 1.93 2.01 23.3 23.6 23.4 24.7 0.47", "58 (4 O) 1.92 2.05 -21.4 -21.7 -22.6 -22.5 0.75", "59 (5 O) 1.97 2.29 30.9 31.8 31.1 32.1 0.63", "60 (4 O) 1.93 2.09 18.3 18.5 18.5 19.0 0.37", "61 (4 O) 1.89 2.05 -17.2 -17.5 -18.0 -17.5 0.63", "62 (4 O) 1.96 2.11 25.9 26.6 26.3 27.6 0.40", "63 (5 O) 1.93 2.32 -23.1 -23.5 -24.0 -24.2 0.50", "64 (4 O) 1.95 2.17 30.3 31.0 30.7 31.7 0.09", "65 (5 O) 2.01 2.18 -9.7 -10.0 -10.0 -10.8 0.73", "66 (5 O) 2.05 2.10 18.9 19.3 19.0 19.7 0.09", "67 (4 O) 1.91 2.04 -18.4 -18.8 -19.6 -19.3 0.08", "68 (4 O) 1.91 2.05 -17.1 -17.4 -17.8 -18.2 0.72", "69 (4 O) 1.94 2.09 -9.2 -9.3 -9.6 9.4 0.95", "70 (4 O) 1.93 2.04 14.1 14.4 14.5 13.7 0.68", "71 (4 O) 1.90 2.14 34.1 34.8 34.6 36.6 0.75"], "mean_size_of_C_Q_MHz": {"all": {"r²SCAN": 21.5, "LAK": 21.9, "HSE06": 22.1, "semicore r²SCAN": 22.3}, "the 29 with 4 O": {"r²SCAN": 22.0, "LAK": 22.4, "HSE06": 22.7, "semicore r²SCAN": 22.8}, "the 7 with 5 O": {"r²SCAN": 19.4, "LAK": 19.8, "HSE06": 19.8, "semicore r²SCAN": 20.1}}}, "¹⁷O": {"columns": "the atom (and its neighbours), its shortest and longest bonds in Å, C_Q in MHz in r²SCAN, LAK, HSE06 and semicore r²SCAN, and η in r²SCAN", "rows": ["72 (InGaZn2) 1.89 2.12 2.69 2.59 -2.81 2.71 0.98", "73 (Ga2Zn) 1.87 1.91 6.82 6.50 6.96 6.83 0.50", "74 (In2Zn2) 1.93 2.17 -1.08 -0.93 -1.18 -1.08 0.37", "75 (In2Zn2) 1.95 2.21 2.33 2.38 2.27 2.31 0.28", "76 (InZn3) 1.95 2.16 -2.40 -2.28 -2.53 -2.40 0.48", "77 (InZn2) 1.95 2.05 5.53 5.03 5.82 5.52 0.48", "78 (InGaZn2) 1.84 2.32 1.93 1.83 1.99 1.92 0.38", "79 (In2GaZn2) 2.05 2.32 2.62 2.52 2.66 2.61 0.64", "80 (InGaZn2) 1.87 2.25 -2.82 -2.72 -2.94 -2.84 0.17", "81 (Ga2Zn) 1.79 1.94 5.39 4.99 5.58 5.40 0.27", "82 (Zn4) 1.86 2.18 -1.88 -1.78 -1.95 -1.89 0.84", "83 (GaZn3) 1.85 2.24 -2.79 -2.64 -2.91 -2.79 0.78", "84 (Zn4) 1.95 2.07 -2.67 -2.51 -2.71 -2.66 0.21", "85 (InGaZn) 1.83 2.03 5.19 4.73 5.43 5.18 0.66", "86 (InGaZn2) 1.90 2.30 4.06 3.85 4.18 4.05 0.60", "87 (In2Zn) 1.91 2.07 3.26 2.99 3.47 3.24 0.66", "88 (GaZn2) 1.81 1.93 4.36 3.92 4.57 4.35 0.68", "89 (InGaZn2) 1.95 2.48 -4.05 -3.87 -4.19 -4.05 0.42", "90 (InGaZn) 1.81 2.05 4.68 4.36 4.88 4.68 0.51", "91 (InZn3) 1.91 2.25 2.84 2.72 2.90 2.83 0.49", "92 (InGaZn) 1.89 2.06 3.57 3.39 3.75 3.56 0.39", "93 (In2Ga2) 1.85 2.23 -1.19 -1.08 -1.25 -1.19 0.88", "94 (In2Zn2) 2.05 2.35 -4.01 -3.84 -4.19 -3.99 0.24", "95 (GaZn2) 1.75 1.94 6.13 5.74 6.27 6.12 0.83", "96 (InZn3) 1.92 2.29 3.33 3.21 3.41 3.30 0.46", "97 (InZn3) 1.97 2.14 1.46 1.37 1.53 1.45 0.94", "98 (GaZn2) 1.84 1.94 4.58 4.14 4.81 4.59 0.91", "99 (In2GaZn) 1.78 2.31 -3.38 -3.21 -3.53 -3.39 0.13", "100 (InGaZn2) 1.93 2.15 -2.47 -2.27 -2.68 -2.48 0.40", "101 (InGaZn) 1.82 2.05 4.85 4.43 5.08 4.83 0.94", "102 (InGaZn2) 1.96 2.28 -2.69 -2.54 -2.75 -2.68 0.51", "103 (Zn4) 1.89 2.10 -2.15 -2.05 -2.19 -2.13 0.81", "104 (GaZn2) 1.87 1.90 4.70 4.48 4.81 4.70 0.38", "105 (InZn3) 1.92 2.29 -2.06 -2.01 2.13 2.04 1.00", "106 (In2Zn2) 1.98 2.24 3.81 3.55 4.02 3.81 0.74", "107 (InGaZn2) 1.88 2.26 2.58 2.42 2.70 2.58 0.72", "108 (Ga2Zn) 1.79 2.11 -6.22 -5.83 -6.46 -6.24 0.46", "109 (In2GaZn) 1.87 2.31 3.31 3.05 3.50 3.31 0.30", "110 (Ga2Zn2) 1.89 2.09 2.17 2.10 2.26 2.17 0.59", "111 (InGaZn) 1.87 2.10 -4.41 -4.17 -4.60 -4.42 0.92", "112 (Ga2Zn2) 1.94 2.09 -1.61 -1.54 -1.69 -1.63 0.30", "113 (In2Zn2) 1.92 2.30 -2.28 -2.01 -2.45 -2.26 0.77", "114 (In2Zn2) 1.91 2.30 -1.97 -1.88 -1.98 -1.95 0.69", "115 (GaZn2) 1.83 1.92 4.81 4.48 5.01 4.81 0.67", "116 (InZn3) 1.93 2.11 -2.63 -2.53 -2.71 -2.61 0.68", "117 (In2Ga) 1.83 2.21 5.66 5.26 5.90 5.66 0.66", "118 (In4) 2.21 2.34 4.44 4.21 4.66 4.44 0.45", "119 (In2Zn2) 2.01 2.12 2.05 1.94 2.18 2.05 0.72", "120 (GaZn3) 1.86 2.09 -1.59 -1.50 -1.70 -1.60 0.27", "121 (In2GaZn) 2.00 2.28 2.35 2.31 2.33 2.34 0.29", "122 (In2Zn2) 1.96 2.15 -1.41 -1.35 -1.41 -1.40 0.89", "123 (InGaZn2) 1.86 2.21 3.47 3.24 3.62 3.47 0.67", "124 (Ga2Zn2) 1.87 2.07 -3.49 -3.33 -3.63 -3.50 0.75", "125 (InGaZn) 1.85 2.15 6.71 6.29 6.89 6.71 0.16", "126 (In2Ga) 1.81 2.10 4.40 3.97 4.64 4.40 0.70", "127 (InGa2) 1.82 2.15 4.07 3.80 4.25 4.07 0.27", "128 (InZn3) 1.88 2.14 -1.23 -1.18 -1.35 -1.23 0.55", "129 (In2Zn2) 1.93 2.45 -3.45 -3.26 -3.65 -3.44 0.81", "130 (In2Zn2) 1.97 2.12 1.54 1.49 1.58 1.52 0.84", "131 (Ga2Zn) 1.91 1.95 4.56 4.30 4.72 4.56 0.67", "132 (InGa2) 1.84 2.15 -4.07 -3.83 -4.24 -4.09 0.51", "133 (InZn3) 1.94 2.28 -2.82 -2.60 -2.95 -2.80 0.35", "134 (InGaZn2) 1.86 2.24 2.43 -2.24 2.54 2.44 0.96", "135 (Ga2Zn) 1.85 1.93 5.72 5.26 5.90 5.73 0.38", "136 (In2Zn2) 2.02 2.21 -3.50 -3.36 -3.65 -3.48 0.60", "137 (GaZn2) 1.84 1.94 5.44 5.05 5.63 5.45 0.30", "138 (InGaZn2) 1.90 2.28 4.32 4.05 4.46 4.32 0.41", "139 (In2Ga) 1.88 2.10 5.10 4.74 5.36 5.09 0.81", "140 (InGaZn) 1.82 2.21 5.00 4.73 5.15 5.00 0.41", "141 (In2Zn2) 1.93 2.21 -2.34 -2.16 -2.57 -2.35 0.61", "142 (InZn3) 1.88 2.38 1.11 1.07 1.17 1.11 0.26", "143 (In2Ga) 1.85 2.22 5.83 5.51 6.08 5.83 0.33", "144 (Ga2Zn) 1.82 2.01 5.14 4.68 5.38 5.15 0.71", "145 (In2GaZn) 1.95 2.26 -2.62 -2.48 -2.76 -2.63 0.85", "146 (In2Zn2) 1.99 2.12 -1.18 -1.04 -1.27 -1.16 0.61", "147 (Ga2Zn) 1.85 2.08 -4.05 -3.79 -4.23 -4.07 0.48", "148 (In2GaZn) 1.86 2.26 -2.42 -2.29 -2.55 -2.43 0.22", "149 (Ga2Zn) 1.83 2.11 -4.07 -3.91 -4.24 -4.09 0.81", "150 (InGaZn) 1.82 2.09 4.65 4.31 4.87 4.66 0.64", "151 (InGaZn2) 1.82 2.54 -2.88 -2.64 -3.04 -2.89 0.93", "152 (In3Zn) 2.12 2.21 2.64 2.48 2.82 2.63 0.35", "153 (InGa2) 1.86 2.10 5.96 5.58 6.15 5.97 0.32", "154 (In2Zn2) 2.03 2.12 -3.23 -2.95 -3.50 -3.21 0.69", "155 (InZn2) 1.83 2.04 4.94 4.48 5.17 4.94 0.51", "156 (Ga2Zn) 1.84 1.97 5.68 5.40 5.81 5.68 0.33", "157 (In2Ga) 1.83 2.16 5.82 5.30 6.13 5.82 0.06", "158 (In2Zn2) 1.94 2.13 2.09 1.98 2.19 2.09 0.48", "159 (InGaZn2) 1.88 2.31 -1.86 -1.70 -2.02 -1.88 0.96", "160 (Ga2Zn) 1.85 2.04 5.85 5.49 6.01 5.86 0.30", "161 (In2GaZn) 1.99 2.20 -2.74 -2.61 -2.86 -2.73 0.55"], "mean_size_of_C_Q_MHz": {"all": {"r²SCAN": 3.53, "LAK": 3.31, "HSE06": 3.68, "semicore r²SCAN": 3.53}, "the 35 with 3 metals": {"r²SCAN": 5.06, "LAK": 4.71, "HSE06": 5.26, "semicore r²SCAN": 5.07}, "the 54 with 4 metals": {"r²SCAN": 2.55, "LAK": 2.41, "HSE06": 2.67, "semicore r²SCAN": 2.55}}}, "run_times": ["r²SCAN ground state, with core levels and field gradients, in VASP (162 atoms): 575 s on 16 vCPUs (AMD EPYC).", "LAK ground state, with core levels and field gradients, in VASP (162 atoms): 690 s on 16 vCPUs (Intel Xeon).", "HSE06 ground state, with core levels and field gradients, in VASP (162 atoms): 3,452 s on 16 vCPUs (AMD EPYC).", "semicore r²SCAN ground state, with core levels and field gradients, in VASP (162 atoms): 1,932 s on 16 vCPUs (AMD EPYC)."]}